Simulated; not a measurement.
{"formula": "Ag2ZnSnS4", "space_group": "I-42m", "property": "core-level binding energy in X-ray photoemission", "of": {"line": "Ag 3d5/2"}, "method": {"name": "HSE06 without the valence electrons' spin–orbit coupling, with a core electron taken out of one atom in a supercell of 64 atoms, and the valence electrons relaxed (ΔSCF)", "program": "dft", "known_error": "In our tests without moments, this calculation in HSE06 put 15 measured lines of elements past Ti too low by 0.4 to 2.8 eV, so only differences between one element's crystals should be set against measurements."}, "notes": ["The hole leaves the supercell charged. The DFT code adds 0.26 eV for its periodic images, with the electrons' permittivity of 6.8 to 7.1 that it gives in r²SCAN.", "Counted from the valence band's top, an energy tells as much of that top as of the atom's charge, and a spectrum that is counted from the Fermi level would lie higher.", "The energies are the calculation's own, with no measured line to set their scale. In the supercell, the DFT code's search for a lower state of the electrons was off. Satellites, vibrations and surfaces are left out.", "The remaining notes are on the crystal's structure and ground state.", "A real form can lie above another if it is made at high pressure or temperature. DFT can also misrank two forms, as r²SCAN puts rutile above anatase, and hcp Co above bcc.", "r²SCAN puts Cu's and Ag's filled d levels too high, so such a compound's gap is typically 0.6 to 1.1 eV too narrow, and can close."], "caution": "The crystal's structure or ground state is in some doubt; see the notes after the results.", "structure": {"cell": {"a": 5.48, "c": 12.211}, "sites": [["Ag", "4d", 0, 0.5, 0.25], ["Zn", "2a", 0, 0, 0], ["Sn", "2b", 0, 0, 0.5], ["S", "8i", 0.2443, 0.2443, 0.1145]], "relaxed_in": "r²SCAN", "starting_structure": "a calculated one from the Materials Project"}, "values": {"binding_energy_from_the_valence_band_top_eV": 364.97, "counted_from": "the valence band's top"}, "ground_state": {"method": "r²SCAN", "program": "dft", "energy_above_hull_meV_per_atom": 20, "magnetic_order": "none"}, "notes_on_the_results": {"notes": ["The same calculation in plain r²SCAN gives 367.66 eV. Part of that difference is the core's own, and alike in all of the element's crystals.", "The remaining notes are on the crystal's structure and ground state.", "The crystal lies 20 meV per atom above another structure of this formula, one from Alexandria in space group I-4."]}, "run_times": {"this_property": ["HSE06 single point (8 atoms, 72 k-points): 28 s on 16 vCPUs (AMD EPYC).", "r²SCAN DFPT permittivity and Born charges with their ground state (8 atoms, 200 k-points, 960-point non-uniform k-mesh for the field's response in a reduced basis): 9.3 min on 16 vCPUs (AMD EPYC).", "pydefect, image-charge correction: 2 s on 4 vCPUs (Intel Xeon).", "HSE06 ΔSCF core-level binding energy from a ground state and a spin-polarised core-hole run (64 atoms, 9 k-points): 40 min on 32 vCPUs (Intel Xeon).", "r²SCAN single point (8 atoms, 72 k-points): 3 s on 4 vCPUs (AMD EPYC).", "r²SCAN ΔSCF core-level binding energy from a ground state and a spin-polarised core-hole run (64 atoms, 9 k-points): 73 s on 16 vCPUs (AMD EPYC).", "Together these used 24 vCPU-hours."]}}